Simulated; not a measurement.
{"formula": "Ta6Mo5Si", "space_group": "Immm", "property": "electric field gradients and quadrupole couplings", "method": {"name": "r²SCAN", "program": "dft", "known_error": "In our tests on 74 crystals, 83 quadrupole couplings of various elements lay typically 10% from the measured ones, and within 25% four times in five, though small ones can be far off."}, "notes": ["The gradients are for atoms at rest. Vzz is the tensor's principal value of largest size. A coupling is the size of eQVzz/h, for the isotope's tabulated quadrupole moment Q (Stone, IAEA, INDC(NDS)-0833, 2021). A site's number counts its element's sites in the structure's order.", "Spin–orbit coupling is left out, which can move the gradients at and beside Ta. In our tests it moved some heavy elements' by next to nothing, and Bi's in Bi₂Se₃ by over half."], "caution": "Some of these results are doubtful; see the notes after them.", "structure": {"cell": {"a": 4.522, "b": 6.433, "c": 13.606}, "sites": [["Ta", "4g", 0, 0.2432, 0], ["Ta", "8l", 0, 0.2515, 0.3324], ["Mo", "2b", 0, 0.5, 0.5], ["Mo", "4i", 0, 0, 0.1684], ["Mo", "4j", 0.5, 0, 0.3401], ["Si", "2c", 0.5, 0.5, 0]], "relaxed_in": "r²SCAN", "starting_structure": "a calculated one from the Alexandria database"}, "values": {"sites": {"Ta1": {"Vzz_1e21_V_per_m2": 11.2, "asymmetry": 0.85, "isotope": "181Ta", "quadrupole_coupling_size_MHz": 862, "highest_NQR_line_MHz": 170}, "Ta2": {"Vzz_1e21_V_per_m2": 11.4, "asymmetry": 0.19, "isotope": "181Ta", "quadrupole_coupling_size_MHz": 877, "highest_NQR_line_MHz": 187}, "Mo1": {"Vzz_1e21_V_per_m2": 11.2, "asymmetry": 0.18, "Vzz_axis": "along b", "isotope": "95Mo", "quadrupole_coupling_size_MHz": 5.95, "highest_NQR_line_MHz": 1.77}, "Mo2": {"Vzz_1e21_V_per_m2": 0.59, "asymmetry": 0.52, "Vzz_axis": "along a", "isotope": "95Mo", "quadrupole_coupling_size_MHz": 0.315, "highest_NQR_line_MHz": 0.09}, "Mo3": {"Vzz_1e21_V_per_m2": -4.58, "asymmetry": 0.32, "Vzz_axis": "along b", "isotope": "95Mo", "quadrupole_coupling_size_MHz": 2.44, "highest_NQR_line_MHz": 0.717}, "Si": {"Vzz_1e21_V_per_m2": -0.61, "asymmetry": 0.62}}}, "ground_state": {"method": "r²SCAN", "program": "dft", "energy_above_hull_meV_per_atom": 79, "magnetic_order": "none"}, "notes_on_the_results": {"notes": ["At Mo2, a coarser mesh of k-points changes the gradient by 11%.", "By Löwdin's projections, Mo1's d orbitals hold 5.43 electrons, and dxy + dx²−y² − (dxz + dyz)/2 − dz² is +0.19, with z along the axis of Vzz; Mo2's d orbitals hold 5.40 electrons, and dxy + dx²−y² − (dxz + dyz)/2 − dz² is −0.02, with z along the axis of Vzz; Mo3's d orbitals hold 5.43 electrons, and dxy + dx²−y² − (dxz + dyz)/2 − dz² is −0.07, with z along the axis of Vzz. These counts move charge from anions to cations, so they compare only between sites with like neighbours, and to about 0.03 electron. A positive imbalance makes Vzz more positive, but uneven p orbitals, which aren't counted, often outweigh it.", "At Ta1, Ta2 and Si, a coarser mesh of k-points may change the gradient by up to a quarter, or by 0.04 × 10²¹ V/m² where it is small.", "Where the asymmetry is near 1, Vzz's sign and axis say little."]}, "run_times": {"this_property": ["r²SCAN single point with electric field gradients, 2 runs (12 atoms): 13 s (960 k-points) and 16 s (480 k-points) on 16 vCPUs (Intel Xeon).", "r²SCAN single point (12 atoms, 480 k-points): 16 s on 16 vCPUs (Intel Xeon).", "Together these used 12 vCPU-minutes."]}}